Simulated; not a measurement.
{"formula": "LiTl2ScCl6", "space_group": "Fm-3m", "property": "band gap under pressure", "method": {"name": "r²SCAN+rVV10, from cells of slightly less and more volume with the shape and atoms relaxed, at 0 K", "program": "dft", "known_error": "In our tests of r²SCAN on nine mostly stiff crystals without moments, the gap's dE/d ln V was on average 1.0 eV from the measured one and its dE/dP 7 meV per GPa, though a soft crystal's error per GPa can be many times that."}, "notes": ["The slopes leave out spin–orbit coupling, which can change them.", "The remaining notes are on the crystal's structure and ground state.", "The gap of a halide in r²SCAN+rVV10 is typically 25 to 35% too narrow, by our tests."], "caution": "Some of these results are doubtful; see the notes after them.", "structure": {"cell": {"a": 9.924}, "sites": [["Li", "4a", 0, 0, 0], ["Tl", "8c", 0.25, 0.25, 0.25], ["Sc", "4b", 0.5, 0.5, 0.5], ["Cl", "24e", 0.2514, 0, 0]], "relaxed_in": "r²SCAN+rVV10", "starting_structure": "a calculated one from the Materials Project"}, "values": {"gap_slope_with_pressure_meV_per_GPa": null, "gap_slope_with_log_volume_eV": null, "least_direct_gap_slope_with_log_volume_eV": -0.36, "hydrostatic_bulk_modulus_GPa": 32.5}, "ground_state": {"method": "r²SCAN+rVV10", "program": "dft", "energy_above_hull_meV_per_atom": 0, "band_gap_eV": 4.19, "band_gap_with_spin_orbit_eV": 4.13, "magnetic_order": "none"}, "notes_on_the_results": {"notes": ["With 2% less and more volume (steps of 0.02 in ln V), and the shape and atoms relaxed, the pressure changes by +0.69 and −0.62 GPa, which is a bulk modulus of 32.5 GPa.", "The r²SCAN+rVV10 gap changes by −5 meV when squeezed and by −6 meV when stretched. Those make no single slope. The squeezed side alone gives a dE/d ln V of 0.23 eV and the stretched side −0.31, and neither counts as a result.", "The least direct gap changes by +7 meV when squeezed and by −7 meV when stretched, so its dE/d ln V is −0.36 eV and its dE/dP is 11.2 meV per GPa.", "A slope of under 1 eV in the volume is within the method's error, so even its sign is unsure."]}, "run_times": {"this_property": ["r²SCAN+rVV10 relaxation in a fixed cell, 3 runs (10 atoms, 6×6×6 k-mesh): from 5 s (1 step) to 13 s (3 steps) on 16 vCPUs (Intel Xeon), summing to 24 s.", "r²SCAN+rVV10 single point with band energies, 3 runs (10 atoms, 4×4×4 k-mesh): from 6 s (bands at 8 k-points) to 9 s (bands at 22 k-points) on 4 vCPUs (Intel Xeon), summing to 22 s.", "Together these used 7.9 vCPU-minutes."]}}